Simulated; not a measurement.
{"formula": "Cs3K3CdCl8", "space_group": "R-3m", "property": "effective masses", "method": {"name": "r²SCAN+rVV10 without spin–orbit coupling or phonons, as the bare bands' conductivity masses, averaged over each edge's carriers at 300 K", "program": "The DFT code and BoltzTraP2 26.3.1", "known_error": "We have no test on bands as narrow as its holes', whose masses depend strongly on the functional, and whose real carriers often hop as small polarons, while in our tests the electrons' masses of 12 semiconductors were 8% off HSE06's."}, "notes": ["A carrier's mass is the harmonic mean over directions.", "The distance to the next band is the least at one k-point, among the states within 0.1 eV of the edge.", "A density-of-states mass gives the effective density of states at 300 K, and can lie under the conductivity mass where a band isn't parabolic.", "Spin–orbit coupling splits a degenerate valence top, and can make the holes' density-of-states mass lighter.", "Coordinates of k are in the reciprocal axes of the conventional cell.", "The remaining notes are on the crystal's structure and ground state.", "The gap of a halide in r²SCAN+rVV10 is typically 25 to 35% too narrow, by our tests."], "values": {"electron_mass_mₑ": 0.55, "electron_masses_by_direction_mₑ": {"in the ab plane": 0.54, "along c": 0.56}, "electron_density_of_states_mass_mₑ": 0.54, "effective_density_of_conduction_states_at_300_K_per_cm3": 1e+19, "conduction_bottom_at": "Γ", "distance_to_the_next_conduction_band_eV": 1.39, "hole_mass_mₑ": 29, "hole_masses_by_direction_mₑ": {"in the ab plane": 28, "along c": 32}, "hole_density_of_states_mass_mₑ": 20, "effective_density_of_valence_states_at_300_K_per_cm3": 2.2e+21, "valence_top_at": "zone-boundary point k = (0, 0, 1.5)", "distance_to_the_next_valence_band_eV": 0.0}, "structure": {"cell": {"a": 8.893, "c": 23.658}, "sites": [["Cs", "9d", 0.5, 0, 0.5], ["K", "9e", 0.5, 0, 0], ["Cd", "3a", 0, 0, 0], ["Cl", "6c", 0, 0, 0.2605], ["Cl", "18h", 0.1436, 0.8564, 0.0637]], "relaxed_in": "r²SCAN+rVV10", "starting_structure": "a calculated one from the Alexandria database"}, "ground_state": {"method": "r²SCAN+rVV10", "program": "dft", "energy_above_hull_meV_per_atom": 56, "magnetic_order": "none"}, "notes_on_the_results": {"notes": ["Two bands meet at the valence top, to within 5 meV."]}, "run_times": {"this_property": ["r²SCAN+rVV10 single point with band energies, 5 runs (15 atoms, 25 k-points): from 7 s (bands at 17 k-points) to 45 s (bands at 320 k-points) on 16 vCPUs (Intel Xeon), summing to 1.9 min.", "r²SCAN+rVV10 single point with band energies (15 atoms, 25 k-points, bands at 1 k-point): 12 s on 4 vCPUs (Intel Xeon).", "BoltzTraP2, band interpolation and Boltzmann transport (15 atoms, 15 bands, 114 irreducible k-points): 4 s on 4 vCPUs (AMD EPYC).", "Together these used 32 vCPU-minutes."]}}